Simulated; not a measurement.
{"formula": "Li6CuB4O10", "space_group": "P1", "property": "orbital make-up of the electronic states", "method": {"name": "r²SCAN+U (U = 3 eV on Cu), with Löwdin's projections of the states", "program": "our DFT code", "known_error": "In our tests on eleven compounds of Cr to Ni, VASP's U, which acts on other orbitals than our DFT code's, gave the d states 1 to 9 points more of the valence edge, in one made the lowest empty state another band's, and moved the d states' centre up by up to 0.4 eV and the anion's p down by up to 0.6 in the five where those were compared, while another choice of orbitals often changes a share by 10 to 60% of itself."}, "notes": ["Our DFT code projects the states on free atoms' orbitals, made orthogonal by Löwdin's method, and our own script averages over energy, so counts and shares are approximate.", "A shell's centre is the mean energy of the middle 80% of its filled states, over all its element's atoms, and its marks are the means around their 10% and 90% points. Its count includes its share of the bonds, so a formally empty shell has one too.", "What a shell has below the lowest energy that is counted, as in the 2s bands of N, O and F, is left out, so its count can be short.", "Energies are from the valence-band top, and states are counted down to −12 eV. A shell may have gaps between its marks, so its centre is a mean and needn't be a level. Weight in a distant band can pull a mark far out, and the centre too.", "The U lowers the filled states of the shell that it acts on and raises the empty ones, so these figures depend on its size.", "The shares of the highest filled and the lowest empty state are means over any states that are degenerate with them. Those within 0.3 eV can differ, since a flatter band nearby can outweigh that state.", "The rest of the states lies in shells that aren't named, such as most elements' outer s, or in no orbital, as between the atoms. Most metals' empty p shells aren't projected on, so their neighbours' counts and shares take in part of that weight.", "The remaining notes are on the crystal's structure and ground state.", "A real form can lie above another if it is made at high pressure or temperature. DFT can also misrank two forms, as r²SCAN puts rutile above anatase, and hcp Co above bcc.", "In our tests on ten oxides and oxychlorides of divalent Cu, the gap in r²SCAN with a U missed measured ones by 0.4 eV on average, and was from 1.0 too narrow to 0.4 too wide.", "r²SCAN+U can choose the wrong magnetic order, or give one to a crystal that really has none."], "caution": "The crystal's structure or ground state is in some doubt; see the notes after the results.", "structure": {"cell": {"a": 4.686, "b": 6.258, "c": 7.197, "alpha": 81.04, "beta": 71.47, "gamma": 76.8}, "sites": [["Li", "1a", 0, 0, 0], ["Li", "1a", 0.0276, 0.5992, 0.1902], ["Li", "1a", 0.0774, 0.4656, 0.9032], ["Li", "1a", 0.5834, 0.2602, 0.8424], ["Li", "1a", 0.6536, 0.7747, 0.7814], ["Li", "1a", 0.8763, 0.4618, 0.5643], ["Cu", "1a", 0.8849, 0.9559, 0.4022], ["B", "1a", 0.2654, 0.1665, 0.6192], ["B", "1a", 0.3531, 0.6468, 0.5502], ["B", "1a", 0.4142, 0.2374, 0.2392], ["B", "1a", 0.5211, 0.7457, 0.1774], ["O", "1a", 0.0217, 0.2272, 0.777], ["O", "1a", 0.0479, 0.717, 0.5711], ["O", "1a", 0.2084, 0.244, 0.4356], ["O", "1a", 0.2319, 0.8382, 0.172], ["O", "1a", 0.3021, 0.3455, 0.0933], ["O", "1a", 0.4602, 0.552, 0.7029], ["O", "1a", 0.5414, 0.0523, 0.6359], ["O", "1a", 0.5767, 0.6596, 0.3627], ["O", "1a", 0.7053, 0.1284, 0.213], ["O", "1a", 0.7724, 0.7207, 0.0185]], "relaxed_in": "r²SCAN+U (U = 3 eV on Cu)", "starting_structure": "a measured one from the Crystallography Open Database"}, "values": {"filled_shells": {"Cu 3d": {"electrons_per_atom": 9.2, "centre_eV": -3.2, "lower_mark_eV": -5.5, "upper_mark_eV": -1.3}, "B 2p": {"electrons_per_atom": 1.1, "centre_eV": -4.89, "lower_mark_eV": -7.7, "upper_mark_eV": -2.6}, "O 2p": {"electrons_per_atom": 5.1, "centre_eV": -3.14, "lower_mark_eV": -6.6, "upper_mark_eV": -1.0}}, "shares_within_0.3_eV_of_the_valence_band_top_percent": {"O 2p": 79, "Cu 3d": 17, "B 2p": 1, "the rest": 3}, "shares_within_0.3_eV_of_the_conduction_band_bottom_percent": {"Cu 3d": 65, "O 2p": 28, "B 2p": 1, "the rest": 5}, "shares_of_the_highest_filled_state_percent": {"O 2p": 81, "Cu 3d": 16, "B 2p": 1, "the rest": 3}, "shares_of_the_lowest_empty_state_percent": {"Cu 3d": 66, "O 2p": 26, "B 2p": 1, "the rest": 6}, "other_spins_edge_below_the_valence_band_top_eV": 0.41, "other_spins_edge_above_the_conduction_band_bottom_eV": 2.55, "top_and_bottom_have_opposite_spins": true}, "ground_state": {"method": "r²SCAN+U", "program": "our DFT code", "energy_above_hull_meV_per_atom": 38, "magnetic_order": "ferromagnetic", "kind_of_order_is_decided_in_this_method": false}, "notes_on_the_results": {"notes": ["The remaining notes are on the crystal's structure and ground state.", "The crystal's relaxation moved far from the starting structure.", "Another structure of this formula, one from the Materials Project in space group P-1, lies 32 meV per atom below the crystal.", "The magnetic order is undecided, since the lowest states are too close to rank with confidence.", "The electrons with a U may settle in several states, and this is the lowest that a search found in this cell."]}, "run_times": {"this_property": ["Our DFT code, r²SCAN+U single point with density of states (21 atoms, 96 k-points, 936-point k-mesh for the density of states, spin-polarised): 2.7 min on 16 vCPUs (AMD EPYC)."]}}